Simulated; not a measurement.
{"material": "La₂Ni₃ on H-terminated diamond(001)", "family": "contacts to diamond", "design": {"semiconductor": "diamond", "face": "(001)", "contact": "La2Ni3", "termination": "H"}, "name": "La₂Ni₃ on H-terminated diamond(001)", "semiconductor": "diamond", "semiconductor_face": "(001)", "contact": "La2Ni3", "contact_structure": "relaxed from COD 1540869", "contact_space_group": "Cmce", "spin": "none, so any magnetic order is left out", "terminating_element": "H", "segregated_element": null, "method": "Periodic cells of alternating semiconductor and contact, each with two interfaces and its own orientation of the contact, which takes the strain. The learned potential PET-MAD chose each cell's endings and arrangement. Our DFT code then relaxed all but the semiconductor's middle in r²SCAN (PAW, 480 eV). A barrier joins r²SCAN's Fermi level to the bulk's HSE06 band edges through the electrostatic potential in that middle, with spin–orbit coupling in the valence edge. It and the interface energy are means of the cell's two interfaces. The interface energy is against the bulk semiconductor and the strained contact, whose strain energy is the learned potential's, at the chemical potentials given, which are in the middle of any range that is left free, and against the pure element for any added atoms. That with no reservoir has each cell at the potentials that favour it least, of those that the two crystals allow. A relaxation has settled once its forces are under 0.12 eV/Å and the next step promises under 0.03 eV, or once they are under 0.35 eV/Å and two steps have gained under 0.03 eV.", "check_against_measurements": {"summary": "This method failed its comparison with measurements on such contacts. Against published hole barriers of 38 contacts on bare or terminated diamond, it was 0.62 eV off (root mean square), and 0.31 eV too high on average. The difference between two contacts or terminations was 0.66 eV off, which ties with the 0.67 eV of predicting none. Compounds and interface energies are unchecked. That comparison came before terminated faces were made to keep their order, and a rerun of most of those cases was no better. The calculated gap is 5.30 eV, against a measured 5.47 (as quoted by Baumann and Nemanich, Journal of Applied Physics 83, 2072, 1998). So these values are this method's, and aren't known to be a real contact's.", "properties": {}}, "notes": ["every interface is clean and at 0 K; the search lets the outer 3 to 4 Å of each crystal mix, which for a reactive metal can take up most or all of the contact, as that may be only 11 Å thick", "the search is short and can miss the lowest arrangement, and the barriers have no image lowering or band bending", "the k-mesh is shifted to leave out the zone's centre, so states at a band's very edge aren't sampled; a negative barrier means that the Fermi level lies in the band, and its size is rough", "VASP supplied the band edges' small steps from the k-mesh to the true extrema, and the spin–orbit shift", "each face has one terminating atom for each of its outer atoms, and the search favoured arrangements that keep that layer on it under the contact"], "electron_barrier_eV": 3.09, "hole_barrier_eV": 2.21, "hse06_band_gap_eV": 5.3, "interface_energy_J_per_m2": 1.1, "interface_energy_with_no_reservoir_J_per_m2": 1.17, "values_are": "means over the cells", "cells_without_a_result": 0, "barrier_standard_error_eV": 0.1, "barrier_standard_error_is": "from the 0.14 eV by which such a contact's cells usually scatter", "chemical_potentials_against_the_elements_eV": {"C": 0.0, "La": -0.34, "Ni": -0.23}, "cells": [{"contact_face": "(010)", "contact_strains_percent": [1.5, -4.7], "area_angstrom2": 38.0, "formula": "C132H12La12Ni18", "electron_barrier_eV": 3.02, "hole_barrier_eV": 2.28, "interface_energy_J_per_m2": 1.03, "rough_electron_barriers_at_the_semiconductors_upper_and_lower_faces_from_the_field_in_its_middle_eV": [2.95, 3.08], "k_mesh": [6, 4, 1], "largest_force_eV_per_angstrom": 0.244, "relaxation_settled": true, "thickest_mixed_layer_angstrom": 0.0, "contact_atoms": 30, "contact_atoms_over_3.6_angstrom_from_the_semiconductors": 30, "structure_from_the_learned_potential": {"lattice_angstrom": [[5.035, 0.0, 0.0], [0.0, 7.553, 0.0], [0.082, -0.974, 37.839]], "species": ["La", "La", "Ni", "Ni", "Ni", "Ni", "Ni", "Ni", "La", "La", "H", "H", "H", "H", "H", "H", "C", "C", "C", "C", "C", "C", "C", "C", "C", "C", "C", "C", "C", "C", "C", "C", "C", "C", "C", "C", "C", "C", "C", "C", "C", "C", "C", "C", "C", "C", "C", "C", "C", "C", "C", "C", "C", "C", "C", "C", "C", "C", "C", "C", "C", "C", "C", "C", "C", "C", "C", "C", "C", "C", "C", "C", "C", "C", "C", "C", "C", "C", "C", "C", "C", "C", "C", "C", "C", "C", "C", "C", "C", "C", "C", "C", "C", "C", "C", "C", "C", "C", "C", "C", "C", "C", "C", "C", "C", "C", "C", "C", "C", "C", "C", "C", "C", "C", "C", "C", "C", "C", "C", "C", "C", "C", "C", "C", "C", "C", "C", "C", "C", "C", "C", "C", "C", "C", "C", "C", "C", "C", "C", "C", "C", "C", "C", "C", "C", "C", "C", "C", "H", "H", "H", "H", "H", "H", "La", "La", "Ni", "Ni", "Ni", "Ni", "Ni", "Ni", "La", "La", "La", "La", "Ni", "Ni", "Ni", "Ni", "Ni", "Ni", "La", "La"], "cartesian_positions_angstrom": [[2.538, 4.307, -15.213], [0.019, 6.708, -15.144], [1.256, 1.654, -14.355], [3.797, 1.655, -14.355], [0.01, 3.554, -13.642], [2.528, 7.402, -13.454], [1.277, 5.442, -12.896], [3.786, 5.453, -12.896], [2.521, 2.999, -12.163], [5.04, 0.12, -11.889], [3.752, 6.258, -9.816], [3.825, 3.807, -9.836], [1.214, 3.808, -9.837], [1.296, 1.279, -9.813], [3.74, 1.28, -9.815], [1.284, 6.243, -9.823], [4.227, 6.289, -8.82], [0.815, 6.286, -8.823], [4.218, 1.255, -8.811], [0.805, 1.256, -8.815], [4.233, 3.777, -8.815], [0.812, 3.777, -8.814], [3.871, 2.52, -8.016], [1.167, -0.008, -8.018], [3.871, 7.546, -8.015], [3.877, 5.031, -8.009], [1.166, 2.517, -8.012], [1.173, 5.035, -8.009], [2.517, 7.55, -7.208], [2.519, 2.512, -7.206], [2.524, 5.036, -7.2], [5.04, -0.007, -7.028], [0.0, 2.513, -7.026], [5.044, 5.034, -7.022], [2.523, 3.773, -6.279], [2.516, 1.255, -6.275], [2.512, 6.296, -6.274], [5.035, 1.254, -6.175], [0.008, 3.77, -6.172], [5.032, 6.292, -6.171], [1.271, 1.256, -5.335], [1.28, 3.774, -5.335], [1.268, 6.294, -5.337], [3.758, 6.293, -5.334], [3.77, 3.778, -5.341], [3.763, 1.261, -5.336], [1.273, -0.004, -4.447], [1.274, 2.515, -4.448], [3.762, 2.522, -4.447], [3.762, 5.032, -4.446], [3.762, 7.554, -4.447], [1.272, 5.036, -4.449], [2.518, 0.0, -3.561], [2.518, 2.518, -3.561], [2.518, 5.036, -3.561], [0.0, 0.0, -3.561], [0.0, 2.518, -3.561], [0.0, 5.036, -3.561], [2.518, 1.259, -2.67], [2.518, 3.777, -2.67], [2.518, 6.294, -2.67], [0.0, 1.259, -2.67], [0.0, 3.777, -2.67], [5.036, 6.294, -2.67], [3.777, 6.294, -1.78], [3.777, 1.259, -1.78], [3.777, 3.777, -1.78], [1.259, 6.294, -1.78], [1.259, 1.259, -1.78], [1.259, 3.777, -1.78], [3.777, 7.553, -0.89], [3.777, 2.518, -0.89], [3.777, 5.036, -0.89], [1.259, 7.553, -0.89], [1.259, 2.518, -0.89], [1.259, 5.036, -0.89], [0.0, 5.036, 0.0], [0.0, 0.0, 0.0], [0.0, 2.518, 0.0], [2.518, 5.036, 0.0], [2.518, 0.0, 0.0], [2.518, 2.518, 0.0], [0.0, 6.294, 0.89], [0.0, 1.259, 0.89], [0.0, 3.777, 0.89], [2.518, 6.294, 0.89], [2.518, 1.259, 0.89], [2.518, 3.777, 0.89], [1.259, 3.777, 1.78], [1.259, 6.294, 1.78], [1.259, 1.259, 1.78], [3.777, 3.777, 1.78], [3.777, 6.294, 1.78], [3.777, 1.259, 1.78], [1.259, 5.036, 2.67], [1.259, 7.553, 2.67], [1.259, 2.518, 2.67], [3.777, 5.036, 2.67], [3.777, 7.553, 2.67], [3.777, 2.518, 2.67], [2.518, 2.518, 3.561], [2.518, 5.036, 3.561], [2.518, 0.0, 3.561], [5.036, 2.518, 3.561], [5.036, 5.036, 3.561], [5.036, 0.0, 3.561], [2.518, 6.294, 4.446], [2.519, 1.258, 4.445], [2.515, 3.778, 4.445], [5.031, 6.297, 4.458], [5.034, 3.774, 4.46], [0.004, 1.259, 4.457], [1.272, 6.29, 5.336], [3.759, 6.292, 5.338], [1.273, 3.778, 5.34], [1.277, 1.26, 5.338], [3.759, 3.778, 5.34], [3.764, 1.257, 5.338], [3.761, 2.518, 6.226], [1.274, 2.517, 6.229], [1.274, 7.552, 6.226], [3.765, 7.55, 6.226], [3.761, 5.036, 6.23], [1.27, 5.036, 6.231], [-0.001, 2.52, 7.065], [5.033, 5.036, 7.071], [0.0, -0.001, 7.067], [2.518, 2.516, 7.17], [2.516, 5.039, 7.172], [2.519, 0.004, 7.167], [5.033, 3.777, 7.918], [0.0, 1.258, 7.915], [5.038, 6.297, 7.922], [2.517, 6.297, 8.095], [2.518, 1.259, 8.095], [2.514, 3.778, 8.092], [3.864, 3.778, 8.905], [1.166, 1.264, 8.907], [1.164, 3.775, 8.905], [3.866, 1.258, 8.906], [1.171, 6.299, 8.912], [3.865, 6.3, 8.91], [0.814, 5.038, 9.708], [0.802, 2.52, 9.709], [4.223, 2.517, 9.705], [4.228, 5.038, 9.71], [0.816, 0.005, 9.72], [4.226, 0.003, 9.719], [1.29, 5.014, 10.711], [3.742, 5.017, 10.71], [3.808, 2.486, 10.722], [3.751, 0.039, 10.716], [1.211, 2.489, 10.729], [1.29, 0.035, 10.718], [0.005, 6.229, 12.8], [2.526, 3.335, 13.097], [3.835, 0.844, 13.816], [1.327, 0.859, 13.821], [2.572, 6.447, 14.365], [0.051, 2.743, 14.572], [1.302, 4.643, 15.276], [3.841, 4.648, 15.279], [0.097, 7.13, 16.065], [2.615, 1.982, 16.137], [2.611, 5.699, 17.866], [0.093, 3.401, 17.88], [1.356, 0.766, 18.496], [3.876, 0.761, 18.496], [0.101, 6.433, 19.382], [2.619, 2.652, 19.384], [3.879, 4.545, 20.258], [1.359, 4.546, 20.259], [2.62, 7.165, 20.898], [0.103, 1.908, 20.89]]}, "structure_relaxed_in_r2scan": {"lattice_angstrom": [[5.035, 0.0, 0.0], [0.0, 7.553, 0.0], [0.107, -0.832, 39.572]], "species": ["La", "La", "Ni", "Ni", "Ni", "Ni", "Ni", "Ni", "La", "La", "H", "H", "H", "H", "H", "H", "C", "C", "C", "C", "C", "C", "C", "C", "C", "C", "C", "C", "C", "C", "C", "C", "C", "C", "C", "C", "C", "C", "C", "C", "C", "C", "C", "C", "C", "C", "C", "C", "C", "C", "C", "C", "C", "C", "C", "C", "C", "C", "C", "C", "C", "C", "C", "C", "C", "C", "C", "C", "C", "C", "C", "C", "C", "C", "C", "C", "C", "C", "C", "C", "C", "C", "C", "C", "C", "C", "C", "C", "C", "C", "C", "C", "C", "C", "C", "C", "C", "C", "C", "C", "C", "C", "C", "C", "C", "C", "C", "C", "C", "C", "C", "C", "C", "C", "C", "C", "C", "C", "C", "C", "C", "C", "C", "C", "C", "C", "C", "C", "C", "C", "C", "C", "C", "C", "C", "C", "C", "C", "C", "C", "C", "C", "C", "C", "C", "C", "C", "C", "H", "H", "H", "H", "H", "H", "La", "La", "Ni", "Ni", "Ni", "Ni", "Ni", "Ni", "La", "La", "La", "La", "Ni", "Ni", "Ni", "Ni", "Ni", "Ni", "La", "La"], "cartesian_positions_angstrom": [[2.605, 4.156, -16.119], [0.084, 6.69, -16.111], [1.273, 1.62, -15.321], [3.794, 1.601, -15.314], [0.0, 3.472, -14.533], [2.519, 7.32, -14.486], [1.241, 5.396, -13.81], [3.75, 5.368, -13.809], [2.438, 3.028, -12.995], [4.96, 0.036, -12.896], [3.796, 6.291, -9.84], [3.809, 3.777, -9.841], [1.234, 3.78, -9.843], [1.244, 1.263, -9.845], [3.802, 1.262, -9.842], [1.248, 6.299, -9.838], [4.234, 6.298, -8.836], [0.817, 6.303, -8.83], [4.233, 1.259, -8.833], [0.816, 1.263, -8.834], [4.231, 3.778, -8.83], [0.814, 3.778, -8.83], [3.87, 2.516, -8.024], [1.175, 0.008, -8.02], [3.872, 7.555, -8.024], [3.872, 5.04, -8.025], [1.172, 2.52, -8.021], [1.173, 5.039, -8.024], [2.525, 7.561, -7.214], [2.522, 2.516, -7.213], [2.523, 5.04, -7.217], [5.039, 0.004, -7.031], [0.003, 2.517, -7.029], [5.04, 5.039, -7.028], [2.519, 3.78, -6.29], [2.518, 1.261, -6.282], [2.518, 6.299, -6.288], [5.037, 1.26, -6.178], [0.001, 3.776, -6.181], [5.037, 6.3, -6.179], [1.271, 1.256, -5.34], [1.272, 3.774, -5.34], [1.272, 6.295, -5.34], [3.766, 6.302, -5.34], [3.766, 3.778, -5.341], [3.767, 1.261, -5.343], [1.272, -0.0, -4.45], [1.272, 2.514, -4.451], [3.763, 2.518, -4.452], [3.76, 5.04, -4.454], [3.762, 7.56, -4.45], [1.274, 5.034, -4.453], [2.518, 0.0, -3.561], [2.518, 2.518, -3.561], [2.518, 5.036, -3.561], [0.0, 0.0, -3.561], [0.0, 2.518, -3.561], [0.0, 5.036, -3.561], [2.518, 1.259, -2.67], [2.518, 3.777, -2.67], [2.518, 6.294, -2.67], [0.0, 1.259, -2.67], [0.0, 3.777, -2.67], [5.036, 6.294, -2.67], [3.777, 6.294, -1.78], [3.777, 1.259, -1.78], [3.777, 3.777, -1.78], [1.259, 6.294, -1.78], [1.259, 1.259, -1.78], [1.259, 3.777, -1.78], [3.777, 7.553, -0.89], [3.777, 2.518, -0.89], [3.777, 5.036, -0.89], [1.259, 7.553, -0.89], [1.259, 2.518, -0.89], [1.259, 5.036, -0.89], [0.0, 5.036, 0.0], [0.0, 0.0, 0.0], [0.0, 2.518, 0.0], [2.518, 5.036, 0.0], [2.518, 0.0, 0.0], [2.518, 2.518, 0.0], [0.0, 6.294, 0.89], [0.0, 1.259, 0.89], [0.0, 3.777, 0.89], [2.518, 6.294, 0.89], [2.518, 1.259, 0.89], [2.518, 3.777, 0.89], [1.259, 3.777, 1.78], [1.259, 6.294, 1.78], [1.259, 1.259, 1.78], [3.777, 3.777, 1.78], [3.777, 6.294, 1.78], [3.777, 1.259, 1.78], [1.259, 5.036, 2.67], [1.259, 7.553, 2.67], [1.259, 2.518, 2.67], [3.777, 5.036, 2.67], [3.777, 7.553, 2.67], [3.777, 2.518, 2.67], [2.518, 2.518, 3.561], [2.518, 5.036, 3.561], [2.518, 0.0, 3.561], [5.036, 2.518, 3.561], [5.036, 5.036, 3.561], [5.036, 0.0, 3.561], [2.517, 6.294, 4.442], [2.515, 1.259, 4.442], [2.517, 3.777, 4.443], [5.033, 6.294, 4.457], [5.034, 3.777, 4.459], [-0.001, 1.259, 4.456], [1.273, 6.294, 5.338], [3.759, 6.296, 5.34], [1.274, 3.776, 5.34], [1.273, 1.258, 5.338], [3.759, 3.776, 5.341], [3.759, 1.26, 5.336], [3.76, 2.516, 6.23], [1.271, 2.517, 6.228], [1.271, 7.552, 6.226], [3.76, 7.556, 6.226], [3.76, 5.037, 6.227], [1.271, 5.036, 6.228], [-0.002, 2.517, 7.064], [5.033, 5.036, 7.061], [-0.002, -0.001, 7.061], [2.514, 2.513, 7.177], [2.516, 5.037, 7.174], [2.516, -0.002, 7.171], [5.034, 3.778, 7.912], [-0.001, 1.256, 7.914], [5.036, 6.295, 7.913], [2.516, 6.296, 8.1], [2.515, 1.253, 8.101], [2.513, 3.776, 8.098], [3.864, 3.774, 8.904], [1.166, 1.259, 8.906], [1.165, 3.774, 8.909], [3.864, 1.258, 8.904], [1.167, 6.297, 8.907], [3.866, 6.295, 8.904], [0.809, 5.038, 9.713], [0.806, 2.515, 9.716], [4.224, 2.516, 9.715], [4.226, 5.035, 9.708], [0.813, 0.002, 9.721], [4.228, 0.0, 9.714], [1.237, 5.037, 10.727], [3.795, 5.03, 10.722], [3.812, 2.513, 10.731], [3.793, 0.011, 10.722], [1.223, 2.51, 10.732], [1.244, 0.008, 10.73], [-0.14, 6.223, 13.495], [2.358, 3.289, 13.595], [3.761, 0.938, 14.364], [1.25, 0.882, 14.367], [2.549, 6.524, 15.037], [0.029, 2.822, 15.09], [1.324, 4.661, 15.902], [3.844, 4.705, 15.883], [0.211, 7.172, 16.677], [2.738, 2.112, 16.684], [2.744, 5.776, 18.571], [0.228, 3.473, 18.583], [1.52, 0.835, 19.1], [4.039, 0.834, 19.103], [0.238, 6.497, 20.068], [2.758, 2.72, 20.065], [4.027, 4.607, 21.026], [1.506, 4.6, 21.024], [2.72, 7.214, 21.54], [0.204, 1.972, 21.538]]}}, {"contact_face": "(001)", "contact_strains_percent": [4.5, 1.5], "area_angstrom2": 25.4, "formula": "C88H8La10Ni13", "electron_barrier_eV": 3.16, "hole_barrier_eV": 2.13, "interface_energy_J_per_m2": 1.18, "k_mesh": [6, 6, 1], "largest_force_eV_per_angstrom": 0.211, "relaxation_settled": true, "thickest_mixed_layer_angstrom": 0.0, "contact_atoms": 23, "contact_atoms_over_3.6_angstrom_from_the_semiconductors": 22, "structure_from_the_learned_potential": {"lattice_angstrom": [[-5.035, 0.0, 0.0], [-2.518, -5.035, 0.0], [1.312, 0.662, 40.715]], "species": ["Ni", "Ni", "La", "Ni", "La", "H", "H", "H", "H", "C", "C", "C", "C", "C", "C", "C", "C", "C", "C", "C", "C", "C", "C", "C", "C", "C", "C", "C", "C", "C", "C", "C", "C", "C", "C", "C", "C", "C", "C", "C", "C", "C", "C", "C", "C", "C", "C", "C", "C", "C", "C", "C", "C", "C", "C", "C", "C", "C", "C", "C", "C", "C", "C", "C", "C", "C", "C", "C", "C", "C", "C", "C", "C", "C", "C", "C", "C", "C", "C", "C", "C", "C", "C", "C", "C", "C", "C", "C", "C", "C", "C", "C", "C", "C", "C", "C", "C", "H", "H", "H", "H", "La", "Ni", "La", "Ni", "Ni", "La", "Ni", "La", "Ni", "Ni", "La", "Ni", "La", "Ni", "Ni", "La", "Ni", "La"], "cartesian_positions_angstrom": [[-4.996, -0.616, -15.134], [-2.498, -0.618, -15.13], [-6.259, -3.124, -14.153], [-3.745, -1.879, -13.503], [-1.222, -0.098, -12.683], [-4.969, -1.302, -10.699], [-2.498, -3.734, -10.695], [-5.065, -3.744, -10.708], [-2.563, -1.31, -10.701], [-5.036, -0.814, -9.709], [-2.52, -4.228, -9.706], [-2.52, -0.819, -9.71], [-5.036, -4.229, -9.714], [-3.781, -3.872, -8.904], [-1.258, -1.173, -8.906], [-6.29, -3.873, -8.9], [-3.782, -1.168, -8.895], [-3.778, -2.528, -8.089], [-1.26, -2.515, -8.092], [-1.258, -0.004, -7.916], [-3.774, -0.002, -7.916], [-2.518, -2.522, -7.165], [-5.038, -2.524, -7.166], [-2.518, -0.003, -7.06], [-2.514, -5.042, -7.064], [-2.518, -3.767, -6.227], [-5.037, -3.764, -6.224], [-2.518, -1.28, -6.222], [-5.035, -1.279, -6.226], [-6.297, -3.763, -5.338], [-1.258, -1.276, -5.338], [-3.778, -3.763, -5.343], [-3.775, -1.276, -5.339], [-6.296, -5.038, -4.456], [-3.775, -5.036, -4.456], [-1.257, -2.52, -4.442], [-3.778, -2.521, -4.442], [-2.518, -5.036, -3.561], [-5.036, -5.036, -3.561], [-5.036, -2.518, -3.561], [-2.518, -2.518, -3.561], [-2.518, -3.777, -2.67], [-5.036, -3.777, -2.67], [-5.036, -1.259, -2.67], [-2.518, -1.259, -2.67], [-3.777, -1.259, -1.78], [-1.259, -1.259, -1.78], [-3.777, -3.777, -1.78], [-6.294, -3.777, -1.78], [-6.294, -5.036, -0.89], [-3.777, -5.036, -0.89], [-3.777, -2.518, -0.89], [-1.259, -2.518, -0.89], [-2.518, -2.518, 0.0], [-5.036, -2.518, 0.0], [-2.518, -5.036, 0.0], [-2.518, 0.0, 0.0], [-2.518, -1.259, 0.89], [-5.036, -1.259, 0.89], [-2.518, -3.777, 0.89], [-5.036, -3.777, 0.89], [-6.294, -3.777, 1.78], [-3.777, -3.777, 1.78], [-3.777, -1.259, 1.78], [-1.259, -1.259, 1.78], [-1.259, -2.518, 2.67], [-3.777, -2.518, 2.67], [-3.777, 0.0, 2.67], [-1.259, 0.0, 2.67], [-5.036, -5.036, 3.561], [-2.518, -5.036, 3.561], [-2.518, -2.518, 3.561], [-5.036, -2.518, 3.561], [-5.032, -3.79, 4.448], [-5.034, -1.245, 4.449], [-2.518, -3.789, 4.45], [-2.515, -1.246, 4.448], [-6.291, -3.792, 5.339], [-1.257, -1.245, 5.34], [-3.775, -1.245, 5.338], [-3.777, -3.79, 5.34], [-3.776, -2.517, 6.175], [-6.29, -2.52, 6.177], [-1.26, 0.001, 6.28], [-3.775, 0.001, 6.278], [-2.517, -2.521, 7.03], [-5.034, -2.522, 7.028], [-2.518, -0.005, 7.207], [-2.513, -5.036, 7.204], [-2.514, -1.355, 8.015], [-5.031, -1.353, 8.017], [-5.031, -3.687, 8.016], [-2.506, -3.686, 8.018], [-3.769, -1.71, 8.829], [-3.774, -3.336, 8.825], [-1.252, -1.708, 8.826], [-6.286, -3.329, 8.828], [-3.73, -1.217, 9.818], [-3.757, -3.819, 9.818], [-1.301, -1.232, 9.823], [-6.302, -3.808, 9.822], [-4.96, -2.395, 11.906], [-2.444, -0.64, 12.701], [-2.438, -4.411, 13.35], [-3.696, -1.88, 14.344], [-1.191, -1.878, 14.342], [-4.956, -4.374, 15.569], [-4.956, -0.892, 16.204], [-2.436, -2.447, 16.947], [-6.217, -5.001, 18.093], [-3.693, -5.002, 18.096], [-4.951, -2.461, 19.279], [-2.436, -0.918, 19.961], [-2.434, -4.399, 20.643], [-1.171, -1.863, 21.825], [-3.704, -1.864, 21.83], [-4.952, -4.43, 22.975], [-4.952, -0.941, 23.721], [-2.432, -2.504, 24.355]]}, "structure_relaxed_in_r2scan": {"lattice_angstrom": [[-5.035, 0.0, 0.0], [-2.518, -5.035, 0.0], [1.325, 0.453, 41.849]], "species": ["Ni", "Ni", "La", "Ni", "La", "H", "H", "H", "H", "C", "C", "C", "C", "C", "C", "C", "C", "C", "C", "C", "C", "C", "C", "C", "C", "C", "C", "C", "C", "C", "C", "C", "C", "C", "C", "C", "C", "C", "C", "C", "C", "C", "C", "C", "C", "C", "C", "C", "C", "C", "C", "C", "C", "C", "C", "C", "C", "C", "C", "C", "C", "C", "C", "C", "C", "C", "C", "C", "C", "C", "C", "C", "C", "C", "C", "C", "C", "C", "C", "C", "C", "C", "C", "C", "C", "C", "C", "C", "C", "C", "C", "C", "C", "C", "C", "C", "C", "H", "H", "H", "H", "La", "Ni", "La", "Ni", "Ni", "La", "Ni", "La", "Ni", "Ni", "La", "Ni", "La", "Ni", "Ni", "La", "Ni", "La"], "cartesian_positions_angstrom": [[-5.054, -0.549, -15.845], [-2.514, -0.548, -15.843], [-6.278, -3.166, -14.671], [-3.78, -1.646, -14.064], [-1.238, -0.226, -13.264], [-5.013, -1.258, -10.722], [-2.512, -3.777, -10.721], [-5.044, -3.78, -10.727], [-2.539, -1.258, -10.721], [-5.036, -0.812, -9.718], [-2.519, -4.226, -9.719], [-2.519, -0.812, -9.717], [-5.036, -4.226, -9.723], [-3.779, -3.871, -8.911], [-1.259, -1.172, -8.911], [-6.293, -3.865, -8.913], [-3.778, -1.17, -8.906], [-3.777, -2.522, -8.104], [-1.26, -2.518, -8.101], [-1.259, -0.004, -7.92], [-3.779, 0.003, -7.921], [-2.52, -2.517, -7.176], [-5.035, -2.514, -7.177], [-2.52, 0.001, -7.07], [-2.518, -5.038, -7.068], [-2.514, -3.763, -6.232], [-5.035, -3.761, -6.233], [-2.516, -1.272, -6.231], [-5.037, -1.274, -6.225], [-6.292, -3.762, -5.34], [-1.261, -1.27, -5.337], [-3.775, -3.76, -5.345], [-3.775, -1.274, -5.34], [-6.294, -5.036, -4.456], [-3.777, -5.03, -4.455], [-1.258, -2.518, -4.446], [-3.777, -2.519, -4.446], [-2.518, -5.036, -3.561], [-5.036, -5.036, -3.561], [-5.036, -2.518, -3.561], [-2.518, -2.518, -3.561], [-2.518, -3.777, -2.67], [-5.036, -3.777, -2.67], [-5.036, -1.259, -2.67], [-2.518, -1.259, -2.67], [-3.777, -1.259, -1.78], [-1.259, -1.259, -1.78], [-3.777, -3.777, -1.78], [-6.294, -3.777, -1.78], [-6.294, -5.036, -0.89], [-3.777, -5.036, -0.89], [-3.777, -2.518, -0.89], [-1.259, -2.518, -0.89], [-2.518, -2.518, 0.0], [-5.036, -2.518, 0.0], [-2.518, -5.036, 0.0], [-2.518, 0.0, 0.0], [-2.518, -1.259, 0.89], [-5.036, -1.259, 0.89], [-2.518, -3.777, 0.89], [-5.036, -3.777, 0.89], [-6.294, -3.777, 1.78], [-3.777, -3.777, 1.78], [-3.777, -1.259, 1.78], [-1.259, -1.259, 1.78], [-1.259, -2.518, 2.67], [-3.777, -2.518, 2.67], [-3.777, 0.0, 2.67], [-1.259, 0.0, 2.67], [-5.036, -5.036, 3.561], [-2.518, -5.036, 3.561], [-2.518, -2.518, 3.561], [-5.036, -2.518, 3.561], [-5.039, -3.79, 4.45], [-5.037, -1.245, 4.45], [-2.522, -3.79, 4.45], [-2.517, -1.245, 4.449], [-6.298, -3.791, 5.34], [-1.26, -1.248, 5.339], [-3.777, -1.246, 5.337], [-3.78, -3.788, 5.34], [-3.779, -2.516, 6.178], [-6.293, -2.519, 6.178], [-1.257, -0.0, 6.282], [-3.776, -0.001, 6.286], [-2.518, -2.522, 7.026], [-5.036, -2.517, 7.032], [-2.514, -0.0, 7.212], [-2.518, -5.033, 7.212], [-2.516, -1.352, 8.013], [-5.033, -1.345, 8.02], [-5.037, -3.687, 8.021], [-2.519, -3.686, 8.023], [-3.774, -1.71, 8.825], [-3.779, -3.332, 8.834], [-1.256, -1.703, 8.827], [-6.295, -3.325, 8.83], [-3.743, -1.255, 9.828], [-3.771, -3.786, 9.837], [-1.285, -1.249, 9.829], [-6.302, -3.779, 9.833], [-5.013, -2.324, 12.147], [-2.45, -0.819, 12.916], [-2.471, -4.401, 13.508], [-3.695, -1.948, 14.678], [-1.17, -1.943, 14.684], [-4.986, -4.51, 15.843], [-4.962, -0.982, 16.559], [-2.443, -2.522, 17.276], [-6.224, -5.066, 18.435], [-3.716, -5.068, 18.423], [-4.959, -2.502, 19.666], [-2.448, -0.988, 20.324], [-2.457, -4.5, 20.984], [-1.19, -1.946, 22.214], [-3.699, -1.942, 22.224], [-4.971, -4.512, 23.381], [-4.967, -1.009, 24.097], [-2.43, -2.531, 24.827]]}}], "notes_on_the_results": {"notes": ["the search could add or remove atoms at the chemical potentials given, as if from a reservoir, and the interface energy includes what that gained; had the two crystals been their only source, with pure elements left over, the same cells would give 1.17 J/m², or less if those elements reacted in turn"]}, "run_times": ["structure search with the learned potential PET-MAD, 2 runs (119 to 174 atoms): 994 to 1,291 s each on 16 vCPUs (AMD EPYC).", "r²SCAN relaxation in our DFT code, 2 runs (119 to 174 atoms): 650 to 708 s each on 16 vCPUs (Intel Xeon).", "r²SCAN single point in our DFT code, 2 runs (119 to 174 atoms): 323 to 567 s each on 16 vCPUs (Intel Xeon)."]}